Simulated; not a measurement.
{"property": "how strain changes a point defect's energies", "host": "zinc-blende CdTe", "formula": "CdTe", "defect": "Sb on a site of Cd", "symbol": "Sb_Cd", "method": "Plane-wave PAW DFT, in a supercell of 256 sites with one k-point away from Γ, Gaussian smearing of 0.01 eV and no symmetry, at 0 K and without vibrations, dispersion or spin–orbit coupling. Each charge starts from its own lowest site, structure and spin, which a search of many sites, rebonded shapes and random moves had found in r²SCAN and HSE06, without strain. HSE06 relaxed the atoms to 0.005 eV/Å without strain, and to 0.01 at each strain of the series. DD-r²SCAN and r²SCAN each moved the atoms again, without strain. Each method has its own lattice and elastic constants, and its cutoff's middle is 390 eV in HSE06, 450 eV in DD-r²SCAN and 450 eV in r²SCAN. DD-r²SCAN is a dielectric-dependent global hybrid on r²SCAN, whose 13.3% of exact exchange is the inverse of r²SCAN's optical permittivity. Each relaxed cell was searched for lower electronic states, with an open shell's net spin held. A strained one starts from the unstrained structure and magnetic order, so another form may come lower under strain. Dipoles come from the stress less the perfect supercell's, averaged over the defect's own symmetry. Charged formation energies have Kumagai and Oba's correction, with r²SCAN's static permittivity and its slope in the strain. Their dipoles take the band edge's own slope, in place of the program's estimated offset.", "known_error": "Against measurements, and as a share of their mean size, HSE06 missed the volumes of 12 dopants in Si, Ge, GaAs and diamond by 20% on average, the pressure shifts of 16 levels in Si, Ge, GaAs and InP by 19%, and the traceless dipoles of 6 defects in Si and diamond by 26%, with every clear sign right. Most of those levels' shifts are largely the band's own. No other host was checked, and so no oxide or nitride.", "definitions": "Strain and stress are positive in tension. The conventional cell's a lies along x and its b in the plane of x and y, and tensors are listed as xx, yy, zz, yz, xz and xy. The elastic dipole is minus the formation energy's slope in the strain, with the atoms' chemical potentials fixed. The relaxation volume is that energy's slope in the pressure, where 1 Å³ is 6.24 meV/GPa. It's the crystal's change of volume at a fixed number of sites. An atom's listed neighbours are only its nearest, and may leave out bonds that are over about a tenth longer. A charged defect's values depend on where its electrons go, and have the Fermi level tied to the valence band's top unless they name the conduction band. Where a strain splits either edge, dipoles and slopes take its mean, while the series takes the highest valence state and the lowest conduction one. Under biaxial strain the crystal is a film on the named plane with a free face, and under uniaxial stress a bar along the named direction with free sides, both by linear elasticity. Slopes are for the printed orientation under each equivalent plane or direction. The series takes at each sign the one that lowers the energy most, as if the defect could turn. Each charge is oriented and turned by itself, so the difference of two charges' printed slopes needn't be a level's.", "notes": [], "host_crystal": {"space_group": "F-43m", "a_b_c_Å": {"HSE06": [6.564, 6.564, 6.564], "DD-r²SCAN": [6.542, 6.542, 6.542], "r²SCAN": [6.557, 6.557, 6.557]}, "volume_per_atom_Å3": {"HSE06": 35.35, "DD-r²SCAN": 34.99, "r²SCAN": 35.25}, "bulk_modulus_GPa": {"HSE06": 40, "DD-r²SCAN": 42, "r²SCAN": 40}, "elastic_constants_in_HSE06_GPa": {"C11": 52, "C12": 33, "C44": 20}, "band_gap_eV": {"HSE06": 1.5, "DD-r²SCAN": 1.83, "r²SCAN": 1.17}, "gap_under_pressure_meV_per_GPa": {"HSE06": 86.0, "DD-r²SCAN": 83.7, "r²SCAN": 79.7}, "dipole_to_add_per_unit_charge_for_the_conduction_band_in_HSE06_eV": [3.4, 3.4, 3.4, 0.0, 0.0, 0.0]}, "states": [{"charge": 2, "net_spin_μB": 1, "structure_in_HSE06": {"point_group_within_0.04_Å": "-43m", "in_words": "One Sb has 4 Te at 2.89 Å, and lies on a site of Cd, which in the perfect crystal has 4 neighbours at a mean 2.84 Å. The largest moments, in μB, are 0.19 on Te, 0.19 on Te, 0.19 on Te and 0.18 on Te.", "nearest_atoms_Å": ["Sb 0.00 0.00 0.00", "Te -1.67 -1.67 -1.67", "Te 1.67 1.67 -1.67", "Te 1.67 -1.67 1.67", "Te -1.67 1.67 1.67"]}, "Bader_charges_and_volumes_in_HSE06": "Sb +0.64 e and 32.0 Å³; the perfect host's Cd +0.63 e and 24.9 Å³; the perfect host's Te -0.63 e and 45.7 Å³", "elastic_dipole_eV": {"HSE06": [6.0, 6.0, 6.0, 0.0, 0.0, 0.0], "DD-r²SCAN": [6.2, 6.2, 6.2, 0.0, 0.0, 0.0], "r²SCAN": [6.1, 6.1, 6.1, 0.0, 0.0, 0.0]}, "relaxation_volume_Å3": {"HSE06": 24.3, "DD-r²SCAN": 23.9, "r²SCAN": 24.2}, "relaxation_volume_with_the_Fermi_level_at_the_conduction_band_Å3": {"HSE06": 51.8, "DD-r²SCAN": 50.8, "r²SCAN": 49.7}, "slopes_of_the_formation_energy": {"meV_per_%_of_biaxial_strain": {"(0 0 1), (0 1 0), (1 0 0)": {"HSE06": -42, "DD-r²SCAN": -41, "r²SCAN": -40}}, "meV_per_%_of_strain_under_uniaxial_stress": {"[1 1 0], [1 -1 0], [1 0 -1], [0 1 1], [0 1 -1], [1 0 1]": {"HSE06": -21, "DD-r²SCAN": -21, "r²SCAN": -20}}}}, {"charge": 1, "net_spin_μB": 0, "structure_in_HSE06": {"point_group_within_0.04_Å": "-43m", "in_words": "One Sb has 4 Te at 2.98 Å, and lies on a site of Cd, which in the perfect crystal has 4 neighbours at a mean 2.84 Å.", "nearest_atoms_Å": ["Sb 0.00 0.00 0.00", "Te -1.72 -1.72 -1.72", "Te 1.72 1.72 -1.72", "Te 1.72 -1.72 1.72", "Te -1.72 1.72 1.72"]}, "Bader_charges_and_volumes_in_HSE06": "Sb +0.71 e and 33.1 Å³", "elastic_dipole_eV": {"HSE06": [5.0, 5.0, 5.0, 0.0, 0.0, 0.0], "DD-r²SCAN": [5.3, 5.3, 5.3, 0.0, 0.0, 0.0], "r²SCAN": [5.2, 5.2, 5.2, 0.0, 0.0, 0.0]}, "relaxation_volume_Å3": {"HSE06": 20.2, "DD-r²SCAN": 20.3, "r²SCAN": 20.6}, "relaxation_volume_with_the_Fermi_level_at_the_conduction_band_Å3": {"HSE06": 33.9, "DD-r²SCAN": 33.7, "r²SCAN": 33.4}, "slopes_of_the_formation_energy": {"meV_per_%_of_biaxial_strain": {"(0 0 1), (0 1 0), (1 0 0)": {"HSE06": -35, "DD-r²SCAN": -35, "r²SCAN": -34}}, "meV_per_%_of_strain_under_uniaxial_stress": {"[1 1 0], [1 -1 0], [1 0 -1], [0 1 1], [0 1 -1], [1 0 1]": {"HSE06": -17, "DD-r²SCAN": -17, "r²SCAN": -17}}}}, {"charge": 0, "net_spin_μB": 1, "structure_in_HSE06": {"point_group_within_0.04_Å": "3m", "in_words": "One Sb has 3 Te at 2.97 Å and 1 Te at 3.45 Å, and lies 0.76 Å from a site of Cd, which in the perfect crystal has 4 neighbours at a mean 2.84 Å. The largest moments, in μB, are 0.62 on Sb and 0.14 on Te.", "nearest_atoms_Å": ["Sb 0.00 0.00 0.00", "Te 1.36 1.36 -2.27", "Te 1.35 -2.27 1.36", "Te -2.27 1.35 1.36", "Te -2.00 -1.99 -1.99"]}, "Bader_charges_and_volumes_in_HSE06": "Sb +0.50 e and 36.1 Å³", "elastic_dipole_eV": {"HSE06": [3.9, 3.9, 3.9, -0.3, -0.3, -0.3], "DD-r²SCAN": [3.9, 3.9, 3.9, -0.5, -0.5, -0.5], "r²SCAN": [3.7, 3.7, 3.7, -0.5, -0.5, -0.5]}, "relaxation_volume_Å3": {"HSE06": 15.7, "DD-r²SCAN": 14.9, "r²SCAN": 14.6}, "slopes_of_the_formation_energy": {"meV_per_%_of_biaxial_strain": {"(0 0 1), (0 1 0), (1 0 0)": {"HSE06": -27, "DD-r²SCAN": -26, "r²SCAN": -24}}, "meV_per_%_of_strain_under_uniaxial_stress": {"[1 1 0], [0 1 1], [1 0 1]": {"HSE06": -10, "DD-r²SCAN": -8, "r²SCAN": -7}, "[1 -1 0], [1 0 -1], [0 1 -1]": {"HSE06": -17, "DD-r²SCAN": -18, "r²SCAN": -17}}}}], "levels": [{"transition": "(+2/+1)", "notes": ["In r²SCAN it lies outside the gap."], "above_the_valence_band_eV": {"HSE06": 0.07, "DD-r²SCAN": 0.17, "r²SCAN": -0.16}, "growth_of_its_distance_from_the_valence_band_meV_per_GPa": {"HSE06": -26, "DD-r²SCAN": -23, "r²SCAN": -22}, "growth_of_its_distance_from_the_conduction_band_meV_per_GPa": {"HSE06": 112, "DD-r²SCAN": 106, "r²SCAN": 102}}, {"transition": "(+1/0)", "above_the_valence_band_eV": {"HSE06": 1.39, "DD-r²SCAN": 1.41, "r²SCAN": 1.12}, "growth_of_its_distance_from_the_valence_band_meV_per_GPa": {"HSE06": -28, "DD-r²SCAN": -34, "r²SCAN": -37}, "growth_of_its_distance_from_the_conduction_band_meV_per_GPa": {"HSE06": 114, "DD-r²SCAN": 118, "r²SCAN": 117}}], "agreement_of_the_methods": "Each of the defect's volumes and slopes has 3 methods. Of the 16 that aren't close to zero, they agree on every sign, and their range is a median 4% of the largest size. They agree on the order of the charges' volumes.", "series_in_HSE06": {"hydrostatic_pressure": {"volume_change_%": [-1.5, 0.0, 1.5], "pressure_GPa": [0.61, 0.0, -0.57], "band_gap_eV": [1.552, 1.501, 1.45], "charge_+2": {"change_in_formation_energy_meV": [91, 0, -89], "the_same_at_the_conduction_band_meV": [194, 0, -190], "mean_distance_from_Sb_to_its_4_nearest_Te_Å": [2.883, 2.892, 2.901]}, "charge_+1": {"change_in_formation_energy_meV": [76, 0, -73], "the_same_at_the_conduction_band_meV": [128, 0, -124], "mean_distance_from_Sb_to_its_4_nearest_Te_Å": [2.966, 2.977, 2.987]}, "charge_0": {"change_in_formation_energy_meV": [57, 0, -59], "mean_distance_from_Sb_to_its_3_nearest_Te_Å": [2.963, 2.973, 2.984]}, "(+2/+1)_above_the_valence_band_eV": [0.054, 0.069, 0.085], "(+1/0)_above_the_valence_band_eV": [1.37, 1.39, 1.404]}, "biaxial_strain_on_(0 0 1)_unless_another_is_named": {"strain_%": [-2.0, -1.0, 0.0, 1.0, 2.0], "stress_GPa": [-0.88, -0.43, 0.0, 0.41, 0.79], "volume_change_per_unit_strain": 0.7, "band_gap_eV": [1.487, 1.497, 1.501, 1.427, 1.356], "rise_of_the_valence_top_beyond_its_mean_slope_meV": [56, 27, 0, 48, 92], "what_spin–orbit_coupling_would_add_to_that_rise_meV": [2, 1, 0, -23, -43], "charge_+2": {"change_in_formation_energy_meV": [190, 94, 0, 53, 93], "the_same_at_the_conduction_band_meV": [162, 87, 0, -94, -196], "mean_distance_from_Sb_to_its_4_nearest_Te_Å": [2.884, 2.888, 2.892, 2.896, 2.9]}, "charge_+1": {"change_in_formation_energy_meV": [119, 60, 0, 12, 17], "the_same_at_the_conduction_band_meV": [106, 57, 0, -61, -128], "mean_distance_from_Sb_to_its_4_nearest_Te_Å": [2.967, 2.972, 2.977, 2.982, 2.987]}, "charge_0": {"change_in_formation_energy_meV": [34, 22, 0, -32, -73], "mean_distance_from_Sb_to_its_3_nearest_Te_Å": [2.963, 2.969, 2.973, 2.978, 2.981]}, "(+2/+1)_above_the_valence_band_eV": [-0.001, 0.035, 0.069, 0.028, -0.007], "notes": ["At -2% and +2%, (+2/+1) lies in the valence band, so the charge +2 isn't stable in the gap there, though the supercell holds it."], "(+1/0)_above_the_valence_band_eV": [1.305, 1.352, 1.39, 1.346, 1.3]}, "uniaxial_stress_along_[1 1 0]_unless_another_is_named": {"strain_%": [-1.0, 0.0, 1.0], "stress_GPa": [-0.42, 0.0, 0.41], "volume_change_per_unit_strain": 0.35, "band_gap_eV": [1.472, 1.501, 1.464], "rise_of_the_valence_top_beyond_its_mean_slope_meV": [40, 0, 24], "what_spin–orbit_coupling_would_add_to_that_rise_meV": [-18, 0, -5], "charge_+2": {"change_in_formation_energy_meV": [98, 0, 24], "the_same_at_the_conduction_band_meV": [41, 0, -49], "mean_distance_from_Sb_to_its_4_nearest_Te_Å": [2.89, 2.892, 2.894]}, "charge_+1": {"change_in_formation_energy_meV": [54, 0, 2], "the_same_at_the_conduction_band_meV": [25, 0, -34], "mean_distance_from_Sb_to_its_4_nearest_Te_Å": [2.974, 2.977, 2.979]}, "charge_0": {"direction": ["[1 1 0]", null, "[1 -1 0]"], "change_in_formation_energy_meV": [8, 0, -20], "mean_distance_from_Sb_to_its_3_nearest_Te_Å": [2.972, 2.973, 2.976]}, "(+2/+1)_above_the_valence_band_eV": [0.024, 0.069, 0.047], "(+1/0)_above_the_valence_band_eV": [1.344, 1.39, 1.367]}}, "run_times": ["HSE06 relaxation and search for lower states of the perfect supercell, in the DFT code (256 atoms): 171 s on one H100.", "HSE06 relaxation and search for lower states, in the DFT code, 3 runs (256 atoms): 190 to 249 s each on one H100.", "HSE06 relaxations and searches for lower states under strain of the perfect supercell, in the DFT code, 4 runs (256 atoms): 313 to 651 s each on one H100.", "HSE06 relaxations and searches for lower states under strain, in the DFT code, 3 runs (256 atoms): 1,227 to 1,368 s each on one H100.", "DD-r²SCAN relaxation and search for lower states of the perfect supercell, in the DFT code (256 atoms): 246 s on one H100.", "DD-r²SCAN relaxation and search for lower states, in the DFT code, 3 runs (256 atoms): 267 to 348 s each on one H100.", "r²SCAN relaxation and search for lower states of the perfect supercell, in the DFT code (256 atoms): 874 s on 32 vCPUs (Intel Xeon).", "r²SCAN relaxation and search for lower states, in the DFT code, 3 runs (256 atoms): 944 to 2,164 s each on 32 vCPUs (AMD EPYC 9755, Intel Xeon 6975P-C)."]}